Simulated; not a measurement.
{"formula": "CaIrBO5", "space_group": "P-1", "property": "magnetic ground state among collinear orders", "method": {"name": "r²SCAN", "program": "The DFT code, and the DFT code for spin–orbit coupling, in r²SCAN's locally collinear form", "known_error": "On oxides and halides that come out as metals without a U in our tests, it told rightly whether a magnet has a net moment or is an antiferromagnet in 25 of 44, and gave moments to 32 of 38 that have no magnetic order. Its competing phases and elements may have used any of our builds. Put on one zero, their energies agreed within 0.13 meV per atom in nine of ten, but about one magnetic run in fifty ended in another state."}, "notes": ["The moments are spins alone, and a site's is that within a sphere whose radius is about 0.4 of its atom's shortest bond. That holds only a third to three quarters of a 4d or 5d ion's spin.", "A label such as Ir2 counts that element's sites, in the structure's order.", "The values with spin–orbit coupling rest on a further run, with no atom moved and the spins started along c. All the others leave it out.", "Without a U, r²SCAN can turn an insulating oxide or halide with moments into a metal.", "The magnetic orders were compared without spin–orbit coupling, which is strong on Ir, and can change which is lowest.", "r²SCAN can give a metal moments that are too large, or that the real one lacks, and can choose the wrong order."], "caution": "Some of these results are doubtful; see the notes after them.", "structure": {"cell": {"a": 5.241, "b": 5.25, "c": 6.937, "alpha": 104.21, "beta": 104.39, "gamma": 106.68}, "sites": [["Ca", "2i", 0.3356, 0.6391, 0.2927], ["Ir", "1a", 0, 0, 0], ["Ir", "1b", 0, 0, 0.5], ["B", "2i", 0.313, 0.6998, 0.7497], ["O", "2i", 0.0706, 0.9002, 0.2463], ["O", "2i", 0.1233, 0.6898, 0.8713], ["O", "2i", 0.2376, 0.415, 0.5771], ["O", "2i", 0.3309, 0.9083, 0.6396], ["O", "2i", 0.3972, 0.252, 0.105]], "relaxed_in": "r²SCAN", "starting_structure": "a calculated one from the Alexandria database"}, "values": {"magnetic_order": "antiferromagnetic", "kind_of_order_is_decided_in_this_method": true, "net_moment_μB_per_formula_unit": 0.0, "site_moments_μB": {"Ir2": [0.56, -0.56], "Ir1": [0.51, -0.51], "O1": [0.09, -0.09], "O4": [0.06, -0.06], "O3": [0.07, -0.07], "O5": [0.11, -0.11]}, "with_spin_orbit": {"sizes_of_spin_moments_μB": {"Ir": 0.47}}, "without_it_on_the_same_k_points": {"sizes_of_spin_moments_μB": {"Ir": 0.54}}, "list_of_orders_from_another_structure_or_filling": [{"order": "parallel spins (0.4 μB on Ir)", "energy_meV_per_magnetic_atom": 0}, {"order": "spins opposed in none of the Ir–Ir pairs at 3.46 Å and half at 5.26 Å (0.4 μB on Ir)", "energy_meV_per_magnetic_atom": 4.5}, {"order": "spins opposed in none of the Ir–Ir pairs at 3.46 Å and all at 5.26 Å (0.4 μB on Ir)", "energy_meV_per_magnetic_atom": 5.5}, {"order": "spins opposed in all of the Ir–Ir pairs at 3.46 Å and all at 5.26 Å", "energy_meV_per_magnetic_atom": 6.4}, {"order": "the ground state's order (spins opposed in all of the Ir–Ir pairs at 3.46 Å and half at 5.26 Å)", "energy_meV_per_magnetic_atom": 9.0}]}, "ground_state": {"method": "r²SCAN", "program": "The DFT code, and the DFT code for spin–orbit coupling, in r²SCAN's locally collinear form", "energy_above_hull_meV_per_atom": 79}, "notes_on_the_results": {"notes": ["By their coarse meshes of k-points, the list's energies can be several meV off.", "The runs in the list of orders had another structure, spin state or filling of the orbitals than the ground state, so their energies don't measure the coupling of its spins.", "The crystal's relaxation began in space group C2/c with 16 atoms in the primitive cell, and didn't keep that symmetry.", "Spins are opposed in all of the Ir1–Ir2 pairs at 3.47 Å. The spins form alternating (1 0 −2) layers, 3.2 Å apart.", "This is the lowest state found from 11 collinear starts. The list's distances and energies, per Ir, are from rougher runs with fewer k-points, on the structure to which parallel spins first relaxed. With the two compared states relaxed and with the full k-points, this state lies 18.3 meV per Ir below parallel spins. The list leaves out further states, from +9.8 up.", "This order ends lower than in the list, after a relaxation that shifts atoms by up to 0.34 Å.", "Parallel spins gain 18.0 meV per Ir by a distortion that changes the crystal's symmetry, to which an opposed order led, and the comparison allows for that.", "By the formula's charges, its Ir has four 5d electrons, and in an octahedron spin–orbit coupling usually leaves such an ion with no moment (J = 0). So the real crystal may well have no moments on Ir, and no order of them. In our tests K₂OsBr₆ and Ba₂YIrO₆ kept their moments even with the coupling, though both are really non-magnetic (Warzanowski et al., doi:10.1103/PhysRevB.108.125120, 2023; and Hammerath et al., arXiv:1707.06027, 2017).", "With the coupling, single spins ended up to 43° from their starting order and axis, so its changes include that.", "With spin–orbit coupling, Ir's spin density can point many ways within each atom, and r²SCAN has no unique form for that. The run with it takes the locally collinear form, which follows the spin's direction at each point. The gap and Ir's spin can depend strongly on that choice, and on the code. The projected form, which is the DFT code's default and takes only the spin along one axis, tends to give narrower gaps, and the multicollinear form wider ones. None is known to be the most accurate.", "The integral of the spin density's size, whatever its direction, is 1.17 μB per formula unit with the coupling and 1.34 without it."]}}